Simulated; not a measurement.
{"title": "W dissolved in TiN", "series": ["Guests in TiN, between the sites", "Guests in TiN, on the Ti site", "W in conducting nitrides, between the sites", "W in conducting nitrides, on a metal's site"], "method": "Plane-wave PAW DFT in our DFT code, in a neutral periodic cell of the ideal crystal, of fixed size, at 0 K, with no zero-point energy or spin–orbit coupling. The learned potential PET-OMat-S 1.0 proposed starting structures, and gives none of the values. r²SCAN relaxed them with quicker settings: a 2×2×2 k-mesh, a smearing of 0.2 eV, coarser grids, larger cores for a host's late metals, and plane waves that fade out around 390 eV. r²SCAN's energies are single points at those structures, on a 6×6×6 mesh (interpolated from a coarser one) with that cutoff at 510 eV and a search for lower electronic and magnetic states, and are extrapolated from a smearing of 0.1 eV to none. PBEsol, RPBE and optB86b-vdW gave single points on the coarse mesh, with spin only where r²SCAN has moments and with those structures stretched to each one's own lattice, and take r²SCAN's correction for the mesh.", "definitions": "A solution energy is that of putting one guest atom in the crystal, and is positive where that costs energy. The guest comes from body-centred cubic W. A removed host atom goes to a reservoir at either of two limits. Each is where the host meets that pure element (hexagonal close-packed Ti; N₂ gas) or, if that comes first, where the other element's vacancies cost nothing. Each method has its own limits, which are named as in r²SCAN. These are outer bounds, which ignore antisites, the host's other compounds and any that the guest would form. A relaxation volume is by how much the defect would swell a free crystal, from the cell's pressure. The strain energy is roughly what that swelling would take off the solution energy, and hasn't been taken off. A route's highest saddle includes the making of any vacancy, and so is its activation energy in equilibrium, along its easiest direction. Routes and sites that aren't listed aren't compared, and may be lower.", "known_errors": "These solution energies haven't been checked against measurements. Interstitials' barriers in compounds haven't been checked against measurements. In compounds, activation energies were on average 51% off the measured ones, and 9 of 10 were too high. That misses our mark for the values. In tests, a final mesh 1.6 times as dense moved 9 solution energies by 0.03 eV on average (0.9% of their size, and 0.06 eV at most). Cells of twice the size moved 15 solution energies by 0.05 eV on average (1.4% of their size, and 0.19 eV at most). VASP in our DFT code's place moved 9 solution energies by 0.01 eV on average (0.3% of their size, and 0.03 eV at most).", "host": {"name": "TiN", "structure": "rock salt", "space_group": "Fm-3m (225)", "r²SCAN lattice constants, Å": [4.232, 4.232, 4.232], "r²SCAN bulk modulus, GPa": 296, "supercell": "128 sites, at least 11.97 Å from their images", "formation energy, eV per atom": {"r²SCAN": -1.95, "PBEsol": -1.93, "RPBE": -1.52, "optB86b-vdW": -1.94}, "r²SCAN mean Bader charges, e": {"Ti": 1.83, "N": -1.83}, "r²SCAN chemical potentials, in eV from the pure elements'": {"Ti-rich (where N vacancies cost nothing)": {"Ti": -0.89, "N": -3.01}, "N-rich (where Ti vacancies cost nothing)": {"Ti": -3.11, "N": -0.8}}}, "sites": {"on the Ti site": {"solution energy, eV": {"against pure Ti": {"r²SCAN": 3.79, "PBEsol": 3.41, "RPBE": 3.4, "optB86b-vdW": 3.46}, "Ti-rich (where N vacancies cost nothing)": {"r²SCAN": 2.9, "PBEsol": 2.32, "RPBE": 2.42, "optB86b-vdW": 2.52}, "N-rich (where Ti vacancies cost nothing)": {"r²SCAN": 0.68, "PBEsol": -0.22, "RPBE": 0.65, "optB86b-vdW": 0.0}}, "agreement": "r²SCAN, PBEsol, RPBE and optB86b-vdW put its value against pure Ti from 3.40 to 3.79 eV, a spread of 10% of r²SCAN's value.", "in r²SCAN": {"guest's nearest atoms' distances, Å": {"N": [2.14, 2.14, 2.15, 2.15, 2.15, 2.15]}, "guest's Bader charge, e": 1.77, "guest's Bader volume, Å³": 11.4, "guest's moment, μB": 0.0, "relaxation volume, Å³": 1.1, "those distances in the perfect crystal, Å": {"N": [2.12, 2.12, 2.12, 2.12, 2.12, 2.12]}, "guest's distance from the site, Å": 0.0, "largest move of a host atom, Å": 0.03, "strain energy of the fixed cell, eV": 0.0, "atoms around the guest (x y z from it, Å)": "N -2.14 0.00 0.00; N 0.00 2.14 0.00; N 0.00 0.00 -2.15; N 0.00 -2.15 0.00; N 0.00 0.00 2.15; N 2.15 0.00 0.00; Ti -2.11 0.00 -2.11; Ti -2.11 -2.12 0.00; Ti 0.00 -2.12 -2.11; Ti 0.00 2.11 2.12; Ti 2.12 2.11 0.00; Ti -2.12 2.12 0.00; Ti 0.00 2.12 -2.12; Ti 2.12 0.00 2.12; Ti -2.12 0.00 2.12; Ti 2.12 0.00 -2.12; Ti 2.12 -2.12 0.00; Ti 0.00 -2.12 2.12"}}, "added, as an interstitial": {"solution energy, eV": {"r²SCAN": 11.76, "PBEsol": 11.59, "RPBE": 10.87, "optB86b-vdW": 11.34}, "agreement": "r²SCAN, PBEsol, RPBE and optB86b-vdW put it from 10.87 to 11.76 eV, a spread of 8% of r²SCAN's value.", "in r²SCAN": {"form": "The guest lies off the sites, 0.99 Å from the nearest. Empty or shared site: Ti (1.0 Å from the guest). An atom of Ti (2.2 Å from the guest) lies off the sites, 1.91 Å from an atom of N.", "guest's nearest atoms' distances, Å": {"N": [1.94, 1.94, 1.94], "Ti": [2.16, 2.49, 2.49, 2.49]}, "guest's Bader charge, e": 0.81, "guest's Bader volume, Å³": 13.0, "guest's moment, μB": 0.0, "relaxation volume, Å³": 26.7, "atoms around the guest (x y z from it, Å)": "N -1.77 0.56 0.56; N 0.56 -1.77 0.56; N 0.56 0.56 -1.77; Ti 1.25 1.25 1.25; Ti -1.70 -1.70 0.61; Ti -1.70 0.61 -1.70; Ti 0.61 -1.70 -1.71; N -1.59 -1.59 -1.59; N 0.63 0.63 2.94; N 0.63 2.94 0.63; N 2.94 0.63 0.63; Ti -1.51 0.57 2.68; Ti 0.57 -1.52 2.68; Ti -1.51 2.68 0.57; Ti 0.57 2.68 -1.52; Ti 2.68 -1.52 0.57; Ti 2.68 0.57 -1.52; N -1.55 -1.55 2.69; N -1.55 2.69 -1.55; N 2.69 -1.55 -1.55", "strain energy of the fixed cell, eV": 0.54}}}, "compared": {"Ti-rich (where N vacancies cost nothing)": {"lowest of these sites": {"r²SCAN": "Ti site", "PBEsol": "Ti site", "RPBE": "Ti site", "optB86b-vdW": "Ti site"}, "each route's highest saddle over the guest on its lowest site, eV": {"as an interstitial": {"r²SCAN": 10.2, "PBEsol": 10.59, "RPBE": 9.69, "optB86b-vdW": 10.12}, "by Ti vacancies": {"r²SCAN": 6.37, "PBEsol": 6.94, "RPBE": 5.62, "optB86b-vdW": 6.73}}, "lowest of these routes": {"r²SCAN": "by Ti vacancies", "PBEsol": "by Ti vacancies", "RPBE": "by Ti vacancies", "optB86b-vdW": "by Ti vacancies"}}, "N-rich (where Ti vacancies cost nothing)": {"lowest of these sites": {"r²SCAN": "Ti site", "PBEsol": "Ti site", "RPBE": "Ti site", "optB86b-vdW": "Ti site"}, "each route's highest saddle over the guest on its lowest site, or in a pair with a vacancy where that lies lower, eV": {"as an interstitial": {"r²SCAN": 12.64, "PBEsol": 13.38, "RPBE": 11.69, "optB86b-vdW": 12.87}, "by Ti vacancies": {"r²SCAN": 4.39, "PBEsol": 4.66, "RPBE": 4.09, "optB86b-vdW": 4.46}}, "such a pair's depth under the lowest site, with its vacancy paid for and with no clusters, eV": {"on Ti sites": {"r²SCAN": 0.23, "PBEsol": 0.26, "RPBE": 0.23, "optB86b-vdW": 0.24}}, "lowest of these routes": {"r²SCAN": "by Ti vacancies", "PBEsol": "by Ti vacancies", "RPBE": "by Ti vacancies", "optB86b-vdW": "by Ti vacancies"}}}, "run_times": ["r²SCAN relaxation of the perfect supercell, in our DFT code (128 atoms): 56 s on 16 vCPUs (AMD EPYC).", "r²SCAN single points at the full cutoff, on the fine mesh with a search for lower electronic states, and on the coarse mesh, in our DFT code, 4 runs (128 to 129 atoms): 323 to 456 s each on 32 vCPUs (AMD EPYC).", "single points in PBEsol, RPBE, optB86b-vdW, in our DFT code, 3 runs (128 to 129 atoms): 108 to 266 s each on 8 vCPUs (AMD EPYC).", "relaxations of a reference crystal or molecule in each functional, in our DFT code, 8 runs (1 to 2 atoms): 6 to 13 s each on 8 vCPUs (AMD EPYC).", "a search for single sites' forms with the learned potential PET-OMat-S 1.0, which only proposes structures (128 atoms): 95 s on 4 vCPUs (AMD EPYC).", "r²SCAN relaxations of one site, in our DFT code (128 atoms): 138 s on 8 vCPUs (AMD EPYC).", "a search for forms and paths with the learned potential PET-OMat-S 1.0, which only proposes structures (129 atoms): 1,543 s on 8 vCPUs (AMD EPYC).", "a stretch of the search for the lowest path, which is many r²SCAN relaxations and elastic bands, in our DFT code, 3 runs (129 atoms): 1,346 to 3,011 s each on 16 vCPUs (AMD EPYC).", "single points in HSE06, in our DFT code (129 atoms): 57 s on one H200."]}